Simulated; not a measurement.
{"formula": "Mg2AsN3", "space_group": "Cmc2_1", "property": "point defect", "of": {"defect": "Mg vacancy"}, "method": {"name": "r²SCAN supercell at one k-point, searched from several starting structures in PBEsol, corrected for its size, and set against HSE06's band edges", "program": "VASP 6.6.1, with our DFT code for the band edges and the permittivity, and pydefect 0.10.1 for the correction", "known_error": "This sort of defect wasn't checked systematically, but donors' levels deeper than 0.1 eV were 0.4 eV from measured ones on average, and anion vacancies' 0.6 eV, and localised holes were up to 0.8 eV too deep; formation energies were 0.5 eV off for Schottky and Frenkel pairs, nearly all in halides, and a like calculation of neutral oxygen vacancies was 0.8 eV off."}, "notes": ["Charges from +4 to −2 were calculated, in a supercell of 72 atoms whose images lie 9.9 Å apart. There, at one mean-value k-point, away from Γ, VASP relaxed 52 defect structures with PBEsol, and then, with r²SCAN, the best at each charge that the defect held. A relaxation stops, often at its first step in the second functional, once it is predicted to gain under 4 meV more in the first or 8 meV in the second, and that gain is counted. One that runs out of steps may have up to 50 meV left. The size correction (after Kumagai and Oba) uses a static permittivity of 7.6 to 10.5 by axis.", "The remaining notes are on the crystal's structure and ground state.", "The gap in r²SCAN is typically 20 to 30% too narrow, by our tests."], "caution": "Some of these results are doubtful; see the notes after them.", "structure": {"cell": {"a": 9.93, "b": 5.745, "c": 5.036}, "sites": [["Mg", "8b", 0.1661, 0.163, 0], ["As", "4a", 0, 0.3334, 0.5005], ["N", "4a", 0, 0.3675, 0.8674], ["N", "8b", 0.1494, 0.1884, 0.4138]], "relaxed_in": "r²SCAN", "starting_structure": "a calculated one, made by putting other elements into a structure from the Materials Project or the Crystallography Open Database and relaxing it with the learned potential PET-OMat"}, "values": {"host_band_gap_eV": 4.1, "stable_charges": [0, -1, -2], "further_charges_may_be_stable": true, "transition_levels": [{"charges": "0/-1", "above_valence_band_eV": 1.76, "below_conduction_band_eV": 2.34}, {"charges": "-1/-2", "above_valence_band_eV": 1.86, "below_conduction_band_eV": 2.24, "kind": "hole localised at the defect"}], "formation_energy_with_fermi_level_at_valence_band_top_eV": {"0": 4.81, "-1": 6.57, "-2": 8.43}, "formation_energy_with_fermi_level_in_mid_gap_eV": 4.32, "growth_for_these_energies": {"chemical_potentials_from_elements_at_0_K_eV": {"Mg": -1.34}, "in_equilibrium_with": ["solid MgAs₄ from the Materials Project", "solid Mg₃AsN from the Materials Project"]}, "unpaired_electrons": {"0": 0, "-1": 1, "-2": 0}, "capture_of_a_carrier": {"charge_before": -1, "captures": "electron", "zero_phonon_line_eV": 2.24, "relaxation_energy_eV": 0.84, "mean_phonon_energy_meV": 67, "huang_rhys_factor": 12.6, "classical_barrier_to_nonradiative_capture_eV": 0.59, "emission_peak_if_radiative_eV": 1.4, "emission_width_at_300_K_eV": 0.6}}, "ground_state": {"method": "r²SCAN", "program": "our DFT code", "energy_above_hull_meV_per_atom": 0, "magnetic_order": "none"}, "notes_on_the_results": {"notes": ["Aligned by the mean electrostatic potential, HSE06's valence-band top lies 0.63 eV below r²SCAN's, and its conduction-band bottom 0.19 eV above r²SCAN's, whose gap is 3.28 eV with the supercell's settings. Unless it is said below, a deep level stays put while those edges move, so its depth changes by that edge's shift.", "At the level (−1/−2) the hole is localised on a single N (one with 1 As and 2 Mg neighbours). Its energy is taken from the orbital that it empties, in the distorted cell with that orbital filled, since r²SCAN would spread it out, and moves with the valence-band top from r²SCAN to HSE06.", "At a charge of −2, its 4 nearest N (at first 2.07 to 2.13 Å away) move by 0.1 to 0.4 Å outwards. At a charge of 0, one N atom nearby moves 1.6 Å towards the site, and then has 1 N at 1.12 Å, while one other N atom moves 1.3 Å towards the site. At a charge of −1 the defect has the localised hole. 70% of its orbital is on one N, with 10% on another N nearby. The first N's bond to As, of 1.72 Å, lengthens by 0.06 Å, and its 2 bonds to Mg, of 2.00 to 2.05 Å, lengthen by 0.06 Å.", "By these energies the crystal can't form from N₂ at 1000 K and 1 bar (−1.03 eV for N), so the growth that needs the least of that gas is taken, whether or not it is the best.", "At a charge of −1 the defect can capture an electron from the conduction-band bottom, which frees 2.24 eV. The atoms then move, by 1.9 amu^½ Å in mass-weighted distance, and give 0.84 eV to phonons, so the emission peaks at 1.40 eV. Of that relaxation, 0.27 eV is the correction for the cell's size, mostly for the ions' polarisation beyond it. The motion and its forces are only those within the cell. By the forces that set off that motion, the phonons' mean energy is 67 meV, and so the Huang–Rhys factor is 13. That makes the band 0.56 eV wide at half its height in the cold, and 0.60 eV at 300 K. The two states' parabolas cross 0.59 eV up, which is the classical barrier to capture without light. Any error in HSE06's gap passes into these energies. Stiff modes rule the phonons' mean energy, so the Huang–Rhys factor is a lower bound. In our tests in GaN, this method's emission peaks were 0.15 to 0.9 eV too low.", "At a charge of 0 or above, the vacancy's holes can bond the anions around it in many ways. So further starting structures brought those anions together, or moved one towards the empty site. The most promising new structures, if any, were also relaxed in r²SCAN, and count where it finds them clearly lower. A still lower one isn't ruled out. At a charge of +1, r²SCAN's own state would be stable. It is left out, since this method can't put a further hole's energy on the same footing as the trapped first one's, so the defect may well turn positive.", "These further numbers aren't settled. A state at a charge of +2 isn't counted, since this method can't put a further, loosely held hole on the same footing as the trapped first one. If it is counted, then by r²SCAN's own states, at +4, +3, +2, +1, 0, −1 and −2, without the trapped one, (+2/0) lies 0.88 eV above the valence-band top.", "With the Fermi level at the valence-band top, As on Mg's site and a distant vacancy of As together cost 4.1 eV less, so there this vacancy may turn into such a pair.", "The charge −1 is stable by only 0.05 eV, which is within this method's error, so it may not be stable at all. Only the nearest neighbours are listed, so longer bonds may be left out. HSE06 often makes so wide a gap too narrow, by a few tenths of an eV or, in the widest, by over 2 eV, so levels may lie further from one edge or both than is given, and one just inside the true gap may be missed. The edges' error also passes into the formation energies of charged states, and of those with a shallow or localised carrier."]}, "run_times": {"this_property": ["Our DFT code, r²SCAN single point (12 atoms, 72 k-points): 6 s on 4 vCPUs (Intel Xeon 6975P-C).", "Our DFT code, HSE06 single point with band energies (12 atoms, 36 k-points, bands at 3 k-points): 38 s on 16 vCPUs (Intel Xeon).", "Our DFT code, r²SCAN single point with band energies (12 atoms, 126 k-points, bands at 4 k-points): 8 s on 4 vCPUs (AMD EPYC 9R14).", "Our DFT code, r²SCAN DFPT Γ-point phonons, permittivity and Born charges with their ground state (12 atoms, 72 k-points, further k-points of its own for the field's response): 28 s on 16 vCPUs (AMD EPYC).", "pydefect, finite-size charge corrections, 56 runs: 2 to 5 s each on 4 vCPUs, summing to 2.4 min.", "Its runs, timed or not, include those on the perfect crystal, and any on an element, but not those behind its hull of competing phases."]}}